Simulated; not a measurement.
{"formula": "La8Ir3Au3N", "space_group": "R-3m", "property": "Bader charges", "method": {"name": "r²SCAN, with Bader's analysis of the density", "program": "our DFT code", "known_error": "In our tests on over 100 crystals, our DFT code's and VASP's mean charges of an element differed by 0.01 e in the median, and by about 0.3 e at most, in perchlorates, where our DFT code's match a calculation with all the electrons."}, "notes": ["A Bader charge is not an oxidation state: in a salt it's usually smaller, and in an alloy it also counts how the atoms share the space.", "Our own script averages the atoms' charges, and gives any maximum of the density on a bond between two like atoms of a non-metal or metalloid to those atoms.", "Electrons between the atoms, as in an electride, count as an atom's unless the density has a maximum there.", "The values leave out spin–orbit coupling."], "structure": {"cell": {"a": 8.301, "c": 21.737}, "sites": [["La", "6c", 0, 0, 0.2413], ["La", "18h", 0.1553, 0.8447, 0.568], ["Ir", "9d", 0.5, 0, 0.5], ["Au", "9e", 0.5, 0, 0], ["N", "3b", 0, 0, 0.5]], "relaxed_in": "r²SCAN", "starting_structure": "a calculated one from the Alexandria database"}, "values": {"mean_charges_e": {"La": 1.46, "Ir": -1.92, "Au": -1.38, "N": -1.8}, "mean_basin_volumes_Å3": {"La": 24.7, "Ir": 34.5, "Au": 37.9, "N": 17.6}}, "ground_state": {"method": "r²SCAN", "program": "our DFT code", "energy_above_hull_meV_per_atom": 81, "magnetic_order": "none"}, "run_times": {"this_property": ["Our DFT code, r²SCAN single point with Bader charges (15 atoms, 6×6×6 k-mesh): 18 s on 16 vCPUs (Intel Xeon)."]}}